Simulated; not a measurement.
{"formula": "CuGaO2", "space_group": "P6_3/mmc", "property": "refractive index and optical absorption", "method": {"name": "r²SCAN by independent particles, moved to HSE06's gap, without excitons, local fields, phonons or spin–orbit coupling", "program": "dft", "known_error": "In our tests on 54 crystals with direct gaps over 1.2 eV, it missed the refractive index measured below the gap by 3% on average, while Abbe numbers were about a quarter too high, and absorption near the edge was often only half the measured."}, "notes": ["The onsets share the error of HSE06's gap. In our tests on 80 compounds of Cu or Ag, HSE06 missed the measured gap by 0.35 eV on average, and was usually too narrow.", "The remaining notes are on the crystal's structure and ground state.", "r²SCAN puts Cu's and Ag's filled d levels too high, so such a compound's gap is typically 0.8 to 1.5 eV too narrow, and can close."], "caution": "Some of these results are doubtful; see the notes after them.", "values": {"refractive_index_at_long_wavelengths": 2.13, "electronic_permittivity": 4.55, "refractive_index_at_589_nm": 2.21, "refractive_index_at_589_nm_by_polarisation": {"across c": 2.29, "along c": 2.02}, "birefringence_at_long_wavelengths": 0.223, "birefringence_at_589_nm": 0.274, "abbe_number": null, "onset_of_direct_absorption_at_1_per_μm_eV": 4.35, "onset_above_band_gap_eV": 1.9, "onset_of_direct_absorption_at_10_per_μm_eV": 4.52, "direct_absorption_at_589_nm_per_μm": 0, "efficiency_of_an_ideal_solar_cell_0.5_μm_thick_by_direct_absorption_percent": 0.0}, "structure": {"cell": {"a": 2.966, "c": 11.432}, "sites": [["Cu", "2c", "1/3", "2/3", 0.25], ["Ga", "2a", 0, 0, 0], ["O", "4f", "1/3", "2/3", 0.0882]], "relaxed_in": "r²SCAN", "starting_structure": "a calculated one from the Alexandria database"}, "ground_state": {"method": "r²SCAN", "program": "dft", "energy_above_hull_meV_per_atom": 0, "magnetic_order": "none"}, "notes_on_the_results": {"notes": ["Every transition is moved up by 1.63 eV, which makes the least direct gap 3.83 eV, as in HSE06. The band gap in HSE06 is 2.45 eV, and without phonons nothing is absorbed between the two.", "The transition across r²SCAN's least direct gap, at Γ, is forbidden or nearly so: its Kane energy 2|p|²/m is under 0.01 eV. The first transition at that point whose mean Kane energy is 1 eV or more lies 2.29 eV higher.", "Direct absorption that is under 1 per μm, but can still matter in a thick piece, begins at the least direct gap of 3.83 eV.", "Some polarisation reaches 1 per μm at 4.35 eV, and at 4.49 eV all of them do, a spread of 0.14 eV. By axis, it is first reached at 4.35 eV across c and 4.49 eV along c.", "Up to 11 eV, the mean ε₂, smoothed, has peaks of 8.3 at 5.9 eV and 3.3 at 8.2 eV.", "The mean index rises by 0.0577 from 656 to 486 nm, for an Abbe number of 20.9, which doesn't count, since with phonons the crystal would absorb some of that light across its indirect gap.", "Sunlight (AM1.5G) offers 6.8 mA/cm² above the band gap of 2.45 eV, of which a film 500 nm thick on a mirror, with no reflection at its front, absorbs 0.0 by direct transitions. With only the radiative loss of a perfect absorber with that gap, a film's efficiency would be 0.0%. With so indirect a gap a real film also absorbs with a phonon's help, as silicon does, and could be far more efficient."]}, "run_times": {"this_property": ["HSE06 single point with band energies, 2 runs (8 atoms, 243 k-points): 14 s (bands at 4 k-points) and 19 s (bands at 1 k-point) on 16 vCPUs (AMD EPYC).", "r²SCAN single point with independent-particle optics, 2 runs (8 atoms, 300 k-points): 7 s (1 k-point for the optics, 12 empty bands) and 92 s (22 empty bands) on 4 vCPUs (AMD EPYC).", "Together these used 15 vCPU-minutes."]}}